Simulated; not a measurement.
{"formula": "V3Fe4Al", "space_group": "Pmmm", "property": "magnetic moments under pressure", "method": {"name": "r²SCAN, from cells of slightly less and more volume with the shape and atoms relaxed, at 0 K", "program": "dft", "known_error": "In our tests of r²SCAN on three strongly magnetic metals, the net moment's fall with pressure was within 12% of the measured one in two of them, but three times too small in YFe₂, and in 29 crystals whose d ln m/d ln V was 1 or more, another meta-GGA found no magnetic order in half, and typically differed by a factor of two in the rest."}, "notes": ["r²SCAN can give V, Cr or Mn moments that are too large, or that the real metal lacks, and may then make it far too soft. In one test, on ten metals in which a third or more of the atoms were of those elements and had at least 1 μB, three bulk moduli were 24 to 43% below the measured ones, and the rest within 18%.", "The remaining notes are on the crystal's structure and ground state.", "r²SCAN puts the magnetic metals Cr, Fe and Co too low in energy beside many of their compounds, so one that has been made can seem unstable, most of all where that element is among its competing phases.", "r²SCAN can give a metal moments that are too large, or that the real one lacks, and can choose the wrong order."], "caution": "Some of these results are doubtful; see the notes after them.", "structure": {"cell": {"a": 2.934, "b": 4.148, "c": 8.233}, "sites": [["V", "1a", 0, 0, 0], ["V", "2r", 0, 0.5, 0.2548], ["Fe", "1f", 0.5, 0.5, 0], ["Fe", "1h", 0.5, 0.5, 0.5], ["Fe", "2s", 0.5, 0, 0.2426], ["Al", "1c", 0, 0, 0.5]], "relaxed_in": "r²SCAN", "starting_structure": "a calculated one from the Alexandria database"}, "values": {"log_moment_slope_with_log_volume": 2.87, "hydrostatic_bulk_modulus_GPa": 88.6}, "ground_state": {"method": "r²SCAN", "program": "dft", "energy_above_hull_meV_per_atom": 93, "magnetic_order": "ferrimagnetic", "kind_of_order_is_decided_in_this_method": false}, "notes_on_the_results": {"notes": ["With 2% less and more volume (steps of 0.02 in ln V), and the shape and atoms relaxed, in the same magnetic order, the pressure changes by +1.50 and −2.05 GPa, which is a bulk modulus of 88.6 GPa. Each 1% of volume changes a by 0.50%, b by 0.23% and c by 0.27%.", "The integral of the spin density's size, which is 1.81 μB per atom, changes by −6.55% when squeezed and by +4.93% when stretched, so d ln m/d ln V is 2.87. The net moment changes by −0.565 and +0.300 μB per formula unit.", "Its elastic constants give a hydrostatic bulk modulus of 80.1 GPa instead, so the modulus and any slopes are rough.", "The remaining notes are on the crystal's structure and ground state.", "The magnetic order is undecided, since the lowest states are too close to rank with confidence."]}, "run_times": {"this_property": ["r²SCAN relaxation in a fixed cell, 8 runs (8 atoms, 840 k-points, spin-polarised): from 17 s (3 steps) to 58 s (4 steps) on 16 vCPUs, summing to 5.2 min."]}}